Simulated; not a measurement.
{"formula": "Ac2CoMnO6", "space_group": "Fm-3m", "property": "magnetic ground state among collinear orders", "method": {"name": "r²SCAN+U (U = 2.3 eV on Co and 1.7 eV on Mn)", "program": "dft", "known_error": "On oxides and halides with a U in our tests, it told rightly whether a magnet has a net moment or is an antiferromagnet in 158 of 184, missed measured ordered moments by 0.3 μB on average, and gave an order to 10 of 11 that really have none."}, "notes": ["The moments are spins alone, and a site's is that within a sphere whose radius is about 0.4 of its atom's shortest bond.", "The values with spin–orbit coupling rest on a further run, with no atom moved and the spins started along c. All the others leave it out.", "In our tests on oxides, the gap in r²SCAN with a U missed measured ones by 0.5 eV on average, and was about as often too wide as too narrow."], "caution": "Some of these results are doubtful; see the notes after them.", "structure": {"cell": {"a": 7.883}, "sites": [["Co", "4a", 0, 0, 0], ["Mn", "4b", 0.5, 0.5, 0.5], ["Ac", "8c", 0.25, 0.25, 0.25], ["O", "24e", 0.2581, 0, 0]], "relaxed_in": "r²SCAN+U (U = 2.3 eV on Co and 1.7 eV on Mn)", "starting_structure": "a calculated one from the Alexandria database"}, "values": {"magnetic_order": "ferromagnetic", "kind_of_order_is_decided_in_this_method": true, "net_moment_μB_per_formula_unit": 6.0, "magnetisation_T": 0.57, "site_moments_μB": {"Co": 2.5, "Mn": 2.78}, "with_spin_orbit": {"sizes_of_spin_moments_μB": {"Co": 2.5, "Mn": 2.78}, "net_spin_moment_μB_per_formula_unit": 6.0}, "without_it_on_the_same_k_points": {"sizes_of_spin_moments_μB": {"Co": 2.5, "Mn": 2.78}, "net_spin_moment_μB_per_formula_unit": 6.0}, "list_of_orders": [{"order": "parallel spins", "energy_meV_per_magnetic_atom": 0}, {"order": "spins opposed in 1/6 of the Co–Mn pairs at 3.94 Å", "energy_meV_per_magnetic_atom": 19.7}, {"order": "spins opposed in 1/4 of the Co–Mn pairs at 3.94 Å", "energy_meV_per_magnetic_atom": 35}, {"order": "spins opposed in 1/3 of the Co–Mn pairs at 3.94 Å", "energy_meV_per_magnetic_atom": 48}, {"order": "Co opposed to Mn (spins opposed in all of the Co–Mn pairs at 3.94 Å)", "energy_meV_per_magnetic_atom": 153}]}, "ground_state": {"method": "r²SCAN+U", "program": "dft", "energy_above_hull_meV_per_atom": 0}, "notes_on_the_results": {"notes": ["By their coarse meshes of k-points, the list's energies can be several meV off.", "The pairs that O bridges at over 140° are Co–O–Mn at 3.94 Å (180°).", "This is the lowest state found from eight collinear starts. The list's distances and energies, per Co or Mn atom, are from rougher runs with fewer k-points, on the structure relaxed from parallel spins. With the two compared states relaxed and with the full k-points, the best other state lies 4.7 meV per Co or Mn atom higher. The best other state turns over less often than the simplest orders do, as with two layers up and two down, or unevenly, as with one spin in four. Against parallel spins, the lowest of the simplest lies at +25 meV per Co or Mn atom with the full k-points. The list leaves out further states, from +62 up.", "The best other state, which lay at +19.7 meV per Co or Mn atom in the rougher runs, has relaxed into a structure that differs from the ground state's by a strain of up to 0.6% and shifts of up to 0.23 Å. A start with parallel spins that is relaxed from there reaches no clearly lower form.", "The electrons with a U may settle in several states, and this is the lowest that a search found in this cell. The orbitals with a U have less symmetry than the starting structure, and the atoms were free to follow. A run that starts from free atoms' orbitals, with high parallel spins, ends instead in a metal. That lies 90 meV per atom above the lowest state that a search of the orbitals finds, with both on a starting guess that a learned potential had relaxed and DFT hadn't."]}}